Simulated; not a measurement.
{"formula": "LaCrGe3", "space_group": "P6_3/mmc", "property": "surface energy and work function", "of": {"face": "(1 0 -1 0)", "termination": "Ge, with La at 0.32 Å beneath it as cut"}, "method": {"name": "r²SCAN on a slab", "program": "dft", "known_error": "In our r²SCAN tests on four faces of Fe and Ni, work functions were 0.25 to 1.0 eV too low, and Fe's mean surface energy matched measurement; other magnets' are untested."}, "notes": ["Those differ slightly, which adds to the error of any difference between the runs, and can by itself fail a check.", "The slab was started in the crystal's magnetic order, and no other was tried at the face.", "The surface stress is rough: in our test on one face of a metal, it went from 0.8 to 1.9 N/m with the mesh and the thickness.", "The moments are sizes, for each element's outermost atoms, however deep those lie. Each is within a sphere whose radius is about 0.4 of its atom's shortest bond, so a change in that bond at the face changes the value by that alone.", "The cut breaks 21.7 La–Ge (3.11 to 3.32 Å) and 10.9 Ge–Ge (2.55 to 2.57 Å) bonds per nm², for the two new faces together.", "The slab is bare and stoichiometric. A learned potential (PET-OMat) chose its cut and starting positions, from which r²SCAN relaxed it. A reconstruction may have been missed, and no other thickness was tried.", "The remaining notes are on the crystal's structure and ground state.", "r²SCAN puts the magnetic metals Cr, Fe and Co too low in energy beside many of their compounds, so one that has been made can seem unstable, most of all where that element is among its competing phases.", "r²SCAN can give a metal moments that are too large, or that the real one lacks, and can choose the wrong order."], "caution": "The crystal's structure or ground state is in some doubt; see the notes after the results.", "values": {"surface_energy_J_per_m2": 0.95, "work_function_eV": 3.89, "tensile_surface_stress_averaged_over_directions_N_per_m": 2.8, "outer_atoms_move_out_from_slab_middle_A": {"Ge": 0.02}, "moment_within_spheres_of_topmost_atoms_μB": {"Cr": {"least": 2.61, "greatest": 3.01}}, "their_moment_within_spheres_in_the_crystal_μB": {"Cr": 2.78}}, "structure": {"cell": {"a": 6.2, "c": 5.946}, "sites": [["La", "2c", "1/3", "2/3", 0.25], ["Cr", "2a", 0, 0, 0], ["Ge", "6h", 0.8045, 0.609, 0.25]], "relaxed_in": "r²SCAN", "starting_structure": "a measured one from the Crystallography Open Database", "slab": {"atoms": 40, "thickness_A": 10.7, "surface_cell": {"a": 6.2, "b": 11.89, "gamma": 90.0}}}, "ground_state": {"method": "r²SCAN", "program": "dft", "energy_above_hull_meV_per_atom": 4, "magnetic_order": "antiferromagnetic"}, "notes_on_the_results": {"notes": ["Relaxing forms new Ge–Ge bonds of 2.65 Å in place of severed ones.", "The remaining notes are on the crystal's structure and ground state.", "In its magnetic order, a distortion shifts atoms by up to 0.01 Å, which is averaged out in the structure that is given."]}, "run_times": {"this_property": ["The learned potential PET-OMat, first guess at the structure, which DFT may not use (20 atoms): 10 s on 4 vCPUs (AMD EPYC).", "The learned potential PET-OMat, screening and relaxations of candidate slabs, 4 runs: from 28 s (at most 96 atoms, 1 face) to 1.7 min (at most 96 atoms, 6 faces) on 16 vCPUs, summing to 4.5 min.", "r²SCAN relaxation in a fixed cell, 5 runs (spin-polarised, cell with vacuum): from 63 s (20 atoms, 36 k-points, 5 steps) to 12 min (60 atoms, 18 k-points, 9 steps) on 16 vCPUs (AMD EPYC), summing to 26 min.", "r²SCAN single point, 8 runs (spin-polarised): from 46 s (20 atoms, 486 k-points) to 6.7 min (60 atoms, 36 k-points, cell with vacuum) on 16 vCPUs (AMD EPYC), summing to 25 min.", "r²SCAN single point, 2 runs (60 atoms, 36 k-points, spin-polarised, cell with vacuum): 2.9 to 4.0 min each on 32 vCPUs (AMD EPYC).", "r²SCAN relaxation in a fixed cell, with its SCF unconverged (40 atoms, 24 k-points, spin-polarised, cell with vacuum, 5 steps): 89 min on 16 vCPUs (AMD EPYC).", "r²SCAN relaxation in a fixed cell (40 atoms, 24 k-points, spin-polarised, cell with vacuum, 8 steps): 2.7 h on 32 vCPUs (AMD EPYC).", "Together these used 127 vCPU-hours.", "These runs were for 6 cuts of its faces together."]}}